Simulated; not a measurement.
{"formula": "BeBrCl", "space_group": "Ima2", "property": "band gap", "method": {"name": "HSE06, without phonons or spin–orbit coupling, but for the values that name the coupling", "program": "dft"}, "notes": ["Coordinates of k are in the reciprocal axes of the conventional cell."], "structure": {"cell": {"a": 5.34, "b": 10.222, "c": 5.351}, "sites": [["Be", "4a", 0, 0, 0], ["Br", "4b", 0.25, 0.1213, 0.2268], ["Cl", "4b", 0.25, 0.6042, 0.2961]], "relaxed_in": "r²SCAN+rVV10", "starting_structure": "a calculated one from the Open Quantum Materials Database"}, "values": {"band_gap_eV": 7.04, "gap_type": "indirect", "valence_top_at": "zone-boundary point k = (0, 0.5, 0.5)", "conduction_bottom_at": "Γ", "least_direct_gap_eV": 7.1, "least_direct_gap_at": "Γ", "band_gap_with_spin_orbit_eV": 7.02}, "ground_state": {"method": "r²SCAN+rVV10", "program": "dft", "energy_above_hull_meV_per_atom": 12, "band_gap_eV": 6.28, "magnetic_order": "none"}, "notes_on_the_results": {"notes": ["The gap with spin–orbit coupling is HSE06's, less the 0.02 eV that the coupling takes from the gap in r²SCAN on this structure."], "on_the_method": {"known_error": "In our tests on 19 halides to which it gave over 6 eV, HSE06 was 2 eV narrower than the measured gap on average."}}, "run_times": {"this_property": ["HSE06 single point with band energies (6 atoms, 32 k-points, bands at 3 k-points): 5 s on 16 vCPUs (Intel Xeon).", "r²SCAN single point, 2 runs (6 atoms): 5 s (72 k-points) and 7 s (245 k-points) on 4 vCPUs (Intel Xeon).", "r²SCAN single point with band energies, 2 runs (6 atoms, 72 k-points): 6 s (bands at 19 k-points) and 13 s (bands at 91 k-points) on 4 vCPUs (Intel Xeon).", "r²SCAN+SOC single point with band energies (6 atoms, 72 k-points, with a search for the band edges over many further k-points): 13 s on 16 vCPUs (Intel Xeon).", "Together these used 6.9 vCPU-minutes.", "Of these, the runs added for a study of the band edges with spin–orbit coupling (methods run: r²SCAN, r²SCAN+SOC) used 5.5 vCPU-minutes.", "A calculation may also rest on runs that weren't added for it."]}}